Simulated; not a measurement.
{"formula": "Ni4As", "space_group": "I4/m", "property": "relaxed structure and formation energy", "method": {"name": "r²SCAN", "program": "dft", "known_error": "On compounds other than oxides and halides in our tests, it missed measured formation enthalpies by 0.06 eV per atom and volumes by 1.6% on average. Its competing phases and elements may have used any of our builds. Put on one zero, their energies agreed within 0.13 meV per atom in nine of ten, but about one magnetic run in fifty ended in another state."}, "notes": ["A learned potential took the relaxation's first steps, and DFT finished it. No distortion of lower symmetry was looked for, except any that an order of spins or orbitals brings, so the crystal may be unstable against one.", "The hull is built from a list of measured and predicted phases of these elements, in the same method. Most of those were relaxed by a learned potential and then loosely by DFT, which in a few left the potential's cell as it was.", "In our tests the cohesive energies of 22 transition metals missed by 0.4 eV per atom on average, and a compound carries its elements' errors in proportion.", "The states at the Fermi level are averaged over about 0.1 eV.", "The formation energy is relative to ferromagnetic fcc Ni and black As (not its usual form).", "Our list of phases has no other structure of this formula, so none was compared."], "values": {"formation_energy_eV_per_atom": -0.065, "energy_above_hull_meV_per_atom": 88, "cohesive_energy_eV_per_atom": 4.36, "band_gap_eV": 0.0, "states_at_fermi_level_per_eV_per_atom": 0.9, "unenhanced_sommerfeld_coefficient_mJ_per_K2_per_mol_of_atoms": 2.13, "density_g_per_cm3": 9.34, "volume_Å3_per_atom": 11.01, "magnetic_order": "none", "dimensions_of_bonding": 3, "is_polar": false, "nearest_neighbours_Å": {"Ni–As": 2.4}, "neighbours": {"Ni": "3 As (1 at 2.40 and 2 at 2.55 Å) and 9 Ni at 2.43 to 2.52 Å", "As": "12 Ni (4 at 2.40 and 8 at 2.55 Å) [AsNi₁₂ cuboctahedron]"}, "lowest_mixture_of_other_formulas": [{"formula": "Ni12As5", "space_group": "I4/m", "share_of_atoms": 0.68, "formation_energy_eV_per_atom": -0.224, "structure_is_by_analogy": true}, {"formula": "Ni", "share_of_atoms": 0.32}], "energy_above_that_mixture_meV_per_atom": 88}, "structure": {"cell": {"a": 5.469, "c": 3.682}, "sites": [["Ni", "8h", 0.1944, 0.3927, 0], ["As", "2a", 0, 0, 0]], "relaxed_in": "r²SCAN", "before_relaxation": {"source": "a calculated one from the Alexandria database", "space_group": "I4/m", "cell": {"a": 5.533, "c": 3.733}, "sites": [["Ni", "8h", 0.1938, 0.3923, 0], ["As", "2a", 0, 0, 0]]}}, "notes_on_the_results": {"notes": ["Through its 3 As, Ni shares edges with 5 Ni, and corners with 23 Ni (Ni–As–Ni 61 to 180°).", "The relaxed crystal is itself among the listed phases, one from Alexandria.", "No lower state came from starting with parallel or opposed spins."]}, "run_times": {"relaxation_and_ground_state": ["The learned potential PET-OMat, first guess at the structure, which DFT may not use (5 atoms): 12 s on 4 vCPUs (AMD EPYC).", "r²SCAN single point, 10 runs: from 7 s (5 atoms, 192 k-points, spin-polarised) to 22 s (5 atoms, 640 k-points, spin-polarised, light settings) on 4 vCPUs, summing to 2.2 min.", "r²SCAN single point (10 atoms, 320 k-points, spin-polarised, light settings): 8 s on 16 vCPUs (AMD EPYC).", "r²SCAN relaxation (5 atoms, 640 k-points, 6 steps): 11 s on 4 vCPUs (AMD EPYC).", "r²SCAN single point with band energies (5 atoms, 768 k-points, bands at 537 k-points): 16 s on 4 vCPUs (AMD EPYC).", "Together these used 14 vCPU-minutes."]}}